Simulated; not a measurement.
{"formula": "AlAs", "space_group": "F-43m", "property": "a dopant's or impurity's charge states, levels and formation energy", "of": {"defect": "interstitial Fe"}, "series": ["Guests between the atoms in AlAs (F-43m)", "Fe between the atoms in different crystals"], "results": {"r²SCAN": {"method": {"name": "r²SCAN supercell at one k-point, searched from several starting structures in PBEsol, corrected for its size, and set against HSE06's band edges, with the energies of the states that are stable or nearly so from a larger supercell of 128 atoms", "program": "VASP 6.6.1 for the supercells and the alignment of the band edges, and our DFT code for the host's permittivities, gap in HSE06 and competing phases, with our own scripts for the search, the relaxations and the size correction", "known_error": "As it's run here, against 10 measured levels of interstitials (all in Si or Ge), this method was 0.08 eV off on average, or 7% of the gap (18% at worst), where guessing mid-gap is 27% off. Any that it didn't find in the gap (2) count as at its edge. That passed our mark. The tests of the method as it's run here weren't blind: the calculation, and our rules for which values count, were refined after results on those cases had been seen, though nothing was fitted to them. Formation energies were checked only for 8 interstitial 3d metals in Si, and were 0.43 eV (16%) from measured ones on average, and mostly too low.", "formation_energies": "They are VASP's, all shifted by under 0.01 eV, which is our DFT code's difference from it on single points at a charge of +1, each with its own elements. That is because VASP's PAW files here are lighter."}, "values": {"host_band_gap_in_HSE06_eV": 2.09, "stable_charges": [2, 1, 0], "transition_levels": [{"charges": "+2/+1", "above_valence_band_eV": 0.37, "below_conduction_band_eV": 1.72}, {"charges": "+1/0", "above_valence_band_eV": 1.33, "below_conduction_band_eV": 0.76}], "formation_energy_with_fermi_level_at_valence_band_top_eV": {"+2": 0.71, "+1": 1.08, "0": 2.41, "-1": 4.85, "-2": 7.47}, "formation_energy_with_fermi_level_in_mid_gap_eV": 2.12, "growth_for_these_energies": {"favours_the_defect": "most", "chemical_potentials_from_elements_at_0_K_eV": {"Fe": 0.0}, "in_equilibrium_with": ["elemental Fe"]}, "unpaired_electrons": {"+2": 4, "+1": 3, "0": 2}, "capture_of_a_carrier": {"charge_before": 0, "captures": "hole", "zero_phonon_line_eV": 1.33, "relaxation_energy_eV": 0.22, "mean_phonon_energy_meV": 39, "huang_rhys_factor": 5.6, "classical_barrier_to_nonradiative_capture_eV": 1.39, "emission_peak_if_radiative_eV": 1.11, "emission_width_at_300_K_eV": 0.27}}, "bader_charges": {"method": "Bader's partition of r²SCAN's density in our DFT code, on VASP's structures and spins, in units of e. They are usually much smaller than formal charges.", "by_the_cell's_charge": {"+2": {"guest": 0.67, "nearest_neighbours": [{"element": "Al", "count": 6, "mean_charge": 2.1, "in_the_perfect_crystal": 2.11}, {"element": "As", "count": 4, "mean_charge": -1.96, "in_the_perfect_crystal": -2.11}]}, "+1": {"guest": 0.26, "nearest_neighbours": [{"element": "Al", "count": 4, "mean_charge": 2.09, "in_the_perfect_crystal": 2.11}, {"element": "As", "count": 6, "mean_charge": -2.02, "in_the_perfect_crystal": -2.11}]}, "0": {"guest": -0.17, "nearest_neighbours": [{"element": "Al", "count": 4, "mean_charge": 2.08, "in_the_perfect_crystal": 2.11}, {"element": "As", "count": 6, "mean_charge": -2.05, "in_the_perfect_crystal": -2.11}]}}}, "second_code": {"method": "Our DFT code repeated the stable states in r²SCAN as single points on VASP's structures and spins, with its own PAW files and its own energies of the elements. It then searched each for a lower electronic state, with the spin free and the atoms held. The structures, the band edges, any change in a larger supercell and any hydrogen-like estimate are taken from the first calculation, so those aren't checked.", "levels_above_valence_band": {"(+2/+1)": {"VASP_eV": 0.37, "dft_eV": 0.38, "difference_as_percent_of_the_gap": 0.3}, "(+1/0)": {"VASP_eV": 1.33, "dft_eV": 1.34, "difference_as_percent_of_the_gap": 0.6}}, "formation_energy_from_the_elements_in_mid_gap": {"VASP_eV": 2.13, "dft_eV": 2.12, "difference_as_percent": -0.2}, "search_by_charge": {"+2": "It found no state more than 0.05 eV lower.", "+1": "It found no state more than 0.05 eV lower.", "0": "It found no state more than 0.05 eV lower."}}}, "HSE06": {"method": {"name": "HSE06 supercell at one k-point, with the atoms relaxed from where r²SCAN left them after a search in PBEsol, and corrected for its size, with r²SCAN's changes of energy in a larger supercell of 128 atoms", "program": "Our DFT code, after the semilocal runs in VASP 6.6.1, with our own scripts for the search, the relaxations and the size correction", "known_error": "As it's run here, against 9 measured levels of interstitials (all in Si or Ge), this method was 0.13 eV off on average, or 12% of the gap (28% at worst), where guessing mid-gap is 26% off. Any that it didn't find in the gap (2) count as at its edge. That missed our pass mark, since it lacked over a fifth of the levels. It gave no value for 1 more. The tests of the method as it's run here weren't blind: the calculation, and our rules for which values count, were refined after results on those cases had been seen, though nothing was fitted to them."}, "values": {"host_band_gap_eV": 2.09, "stable_charges": [2, 1, 0], "transition_levels": [{"charges": "+2/+1", "above_valence_band_eV": 0.37, "below_conduction_band_eV": 1.72}, {"charges": "+1/0", "above_valence_band_eV": 1.76, "below_conduction_band_eV": 0.33}], "capture_of_a_carrier": {"charge_before": 2, "captures": "electron", "zero_phonon_line_eV": 1.72, "relaxation_energy_eV": 0.31, "mean_phonon_energy_meV": null, "huang_rhys_factor": null, "classical_barrier_to_nonradiative_capture_eV": null, "emission_peak_if_radiative_eV": 1.42, "emission_width_at_300_K_eV": 0.31}}}, "DD-RSH-CAM": {"method": {"name": "DD-RSH-CAM supercell at one k-point, with the atoms relaxed from where r²SCAN left them after a search in PBEsol, and also from where the other hybrid did, and corrected for its size, with r²SCAN's changes of energy in a larger supercell of 128 atoms", "program": "Our DFT code, after the semilocal runs in VASP 6.6.1, with our own scripts for the search, the relaxations and the size correction", "known_error": "As it's run here, against 9 measured levels of interstitials (all in Si or Ge), this method was 0.23 eV off on average, or 20% of the gap (54% at worst), and mostly too high, where guessing mid-gap is 26% off. Any that it didn't find in the gap (2) count as at its edge. That missed our pass mark, since it lacked over a fifth of the levels. It gave no value for 1 more. The tests of the method as it's run here weren't blind: the calculation, and our rules for which values count, were refined after results on those cases had been seen, though nothing was fitted to them."}, "values": {"stable_charges": null, "transition_levels": null}}}, "agreement": "The functionals r²SCAN and HSE06 agree that this defect can turn positive (a donor level), and that it is stable at a charge of +2, +1 and 0. A level counts here however deep it is, and needn't dope the crystal. The defect has no settled list of charges in DD-RSH-CAM. Of the levels that can be compared, (+1/0) differs most: r²SCAN and HSE06 put it 64% and 84% of the way up their gaps, and differ by 20% of the gap. Levels that aren't settled in DD-RSH-CAM are left out of this comparison, and may differ more. These results aren't independent: the hybrids start from r²SCAN's structures and spins, or from each other's, and try no other charge, and r²SCAN takes HSE06's band edges. At a charge of 0 their spins differ, with a net moment of 2 μB in r²SCAN, 2 μB in HSE06 and 4 μB in DD-RSH-CAM.", "formation_energy_from_the_elements_in_mid_gap": {"about": "The guest comes from its element at 0 K, and any atom that it replaces returns to its own, so no compound limits their chemical potentials. The Fermi level is in the middle of HSE06's gap, and each method has its own lowest charge there. The elements have r²SCAN's structures and magnetic orders in each method, but for weak moments and moves worth under 0.05 eV, and any change that r²SCAN found in a larger supercell is added in each. Unless it's noted otherwise, the r²SCAN and rev-vdW-DF2 values are VASP's, shifted by our DFT code's difference from it on single points in r²SCAN. The HSE06 value comes from the same code and supercells as its levels, with no dispersion forces. The rev-vdW-DF2 value comes from single points in VASP on r²SCAN's structures and spins, at each charge within 0.5 eV of the lowest in r²SCAN. HSE06's and rev-vdW-DF2's formation energies haven't been checked against measurements. HSE06's value rests on elemental Fe, and a hybrid is poorly suited to a magnetic metal.", "r²SCAN": {"program": "VASP, shifted towards our DFT code", "charge": 1, "energy_eV": 2.12}, "HSE06": {"program": "our DFT code", "charge": 1, "energy_eV": 1.52, "by_charge_with_fermi_level_at_valence_band_top_eV": {"+2": 0.12, "+1": 0.48, "0": 2.24}}, "rev-vdW-DF2": {"program": "VASP, shifted towards our DFT code", "charge": 1, "energy_eV": 2.32}, "agreement": {"on_the_sign": "they agree", "spread_eV": 0.8, "spread_as_percent_of_the_mean_size": 40}}, "explaining_quantities": {"about": "These are for the first supercell, and the charges that came out stable, except those whose energy is only an estimate. Each functional relaxes from the last one's structure, and stops once it's predicted to gain under 8 meV more (16 in r²SCAN, after its first step), so distances may be a few hundredths of an Å off its own minimum, or still the last one's. One k-point can split bonds that should be equal, by as much as 6% for a soft centre in a narrow gap, and so a splitting of that size doesn't show a real distortion. A guest's move off its site may be false too. Orbitals are Kohn–Sham ones at the supercell's one k-point, which misses the band edges, and count from that functional's own valence-band top with no correction for the cell's charge, so they aren't transition levels. The nearest atoms needn't all be bonded.", "host_band_edges_on_r²SCAN's_structure_with_the_mean_potentials_aligned": {"r²SCAN": {"valence_band_top_eV": 0.0, "conduction_band_bottom_eV": 1.81}, "HSE06": {"valence_band_top_eV": -0.24, "conduction_band_bottom_eV": 1.85}}, "host_static_permittivity_in_r²SCAN_principal_values": [10.2, 10.2, 10.2], "r²SCAN": {"moments_and_shares": "within VASP's atomic spheres", "by_charge": {"+2": {"nearest_atoms_Å": {"As": [2.46, 2.46, 2.47, 2.51], "Al": [2.88, 2.9, 2.9, 2.97, 2.98, 2.98]}, "largest_move_of_a_host_atom_Å": 0.11, "the_cell's_moment_μB": 4, "moment_on_the_guest_μB": 3.15, "highest_filled_orbital": {"eV": 0.12, "percent_on_the_guest": 79}, "lowest_empty_orbital": {"eV": 0.78, "percent_on_the_guest": 79}}, "+1": {"nearest_atoms_Å": {"Al": [2.53, 2.53, 2.58, 2.62], "As": [2.79, 2.79, 2.8, 2.84, 2.87, 2.87]}, "largest_move_of_a_host_atom_Å": 0.18, "the_cell's_moment_μB": 3, "moment_on_the_guest_μB": 2.76, "highest_filled_orbital": {"eV": 0.3, "percent_on_the_guest": 84}, "lowest_empty_orbital": {"eV": 1.45, "percent_on_the_guest": 84}}, "0": {"nearest_atoms_Å": {"Al": [2.47, 2.48, 2.52, 2.53], "As": [2.82, 2.83, 2.84, 2.84, 2.84, 2.88]}, "largest_move_of_a_host_atom_Å": 0.05, "the_cell's_moment_μB": 2, "moment_on_the_guest_μB": 2.12, "highest_filled_orbital": {"eV": 1.05, "percent_on_the_guest": 85}, "lowest_empty_orbital": {"eV": 2.12, "percent_on_the_guest": 32}}}}, "HSE06": {"moments_and_shares": "Hirshfeld's and Voronoi's, in our DFT code", "by_charge": {"+2": {"nearest_atoms_Å": {"As": [2.48, 2.48, 2.48, 2.54], "Al": [2.89, 2.91, 2.91, 2.97, 2.98, 2.98]}, "largest_move_of_a_host_atom_Å": 0.11, "the_cell's_moment_μB": 4, "moment_on_the_guest_μB": 3.33, "highest_filled_orbital": {"eV": -0.2, "percent_on_the_guest": 1}, "lowest_empty_orbital": {"eV": 1.61, "percent_on_the_guest": 52}}, "+1": {"nearest_atoms_Å": {"Al": [2.55, 2.56, 2.59, 2.63], "As": [2.78, 2.79, 2.79, 2.84, 2.86, 2.86]}, "largest_move_of_a_host_atom_Å": 0.2, "the_cell's_moment_μB": 3, "moment_on_the_guest_μB": 2.78, "highest_filled_orbital": {"eV": -0.09, "percent_on_the_guest": 51}, "lowest_empty_orbital": {"eV": 2.36, "percent_on_the_guest": 13}}, "0": {"nearest_atoms_Å": {"Al": [2.47, 2.49, 2.53, 2.53], "As": [2.81, 2.83, 2.84, 2.84, 2.84, 2.87]}, "largest_move_of_a_host_atom_Å": 0.05, "the_cell's_moment_μB": 2, "moment_on_the_guest_μB": 2.16, "highest_filled_orbital": {"eV": 0.94, "percent_on_the_guest": 62}, "lowest_empty_orbital": {"eV": 2.51, "percent_on_the_guest": 10}}}}, "DD-RSH-CAM": {"moments_and_shares": "Hirshfeld's and Voronoi's, in our DFT code", "by_charge": {"+2": {"is_settled": false, "nearest_atoms_Å": {"As": [2.49, 2.5, 2.51, 2.55], "Al": [2.92, 2.93, 2.93, 2.98, 2.98, 2.98]}, "largest_move_of_a_host_atom_Å": 0.12, "the_cell's_moment_μB": 4, "moment_on_the_guest_μB": 3.61, "highest_filled_orbital": {"eV": -0.22, "percent_on_the_guest": 0}, "lowest_empty_orbital": {"eV": 2.33, "percent_on_the_guest": 22}}, "+1": {"is_settled": false, "nearest_atoms_Å": {"Al": [2.56, 2.57, 2.59, 2.64], "As": [2.79, 2.8, 2.8, 2.84, 2.86, 2.87]}, "largest_move_of_a_host_atom_Å": 0.2, "the_cell's_moment_μB": 3, "moment_on_the_guest_μB": 2.95, "highest_filled_orbital": {"eV": -0.06, "percent_on_the_guest": 52}, "lowest_empty_orbital": {"eV": 2.54, "percent_on_the_guest": 12}}, "0": {"is_settled": false, "nearest_atoms_Å": {"Al": [2.54, 2.56, 2.56, 2.61], "As": [2.8, 2.82, 2.82, 2.86, 2.87, 2.88]}, "largest_move_of_a_host_atom_Å": 0.16, "the_cell's_moment_μB": 4, "moment_on_the_guest_μB": 3.09, "highest_filled_orbital": {"eV": 2.05, "percent_on_the_guest": 13}, "lowest_empty_orbital": {"eV": 2.68, "percent_on_the_guest": 7}}}}}, "structure": {"host": {"relaxed_in": "r²SCAN", "relaxed_by": "our DFT code", "cell": {"a": 5.679}, "sites": [["Al", "4a", 0, 0, 0], ["As", "4c", 0.25, 0.25, 0.25]], "starting_structure": "a measured one from the Crystallography Open Database"}, "defect_in_r²SCAN": {"supercell_vectors_Å": [[-8.518, 0.0, 8.518], [0.0, 8.518, 8.518], [-8.518, 8.518, 0.0]], "the_16_nearest_atoms_from_the_guest_by_charge_Å": {"+2": [["As", -1.39, -1.48, -1.39], ["As", 1.49, 1.38, -1.4], ["As", -1.4, 1.38, 1.49], ["As", 1.45, -1.46, 1.45], ["Al", 0.03, 2.88, 0.03], ["Al", 0.03, -0.03, -2.9], ["Al", -2.9, -0.02, 0.04], ["Al", 2.97, -0.04, 0.04], ["Al", 0.03, -2.98, 0.04], ["Al", 0.03, -0.03, 2.98], ["As", -1.4, 4.23, -1.4], ["As", -4.24, 1.4, -1.4], ["As", -1.41, 1.4, -4.24], ["As", 1.47, 4.22, 1.47], ["As", 1.46, -1.47, -4.23], ["As", -4.24, -1.47, 1.47]], "+1": [["Al", -1.49, 1.46, -1.43], ["Al", 1.43, 1.46, 1.49], ["Al", -1.51, -1.45, 1.51], ["Al", 1.52, -1.52, -1.51], ["As", 0.0, -2.79, 0.01], ["As", 0.0, -0.02, -2.79], ["As", 2.8, -0.02, 0.01], ["As", -0.02, 2.84, 0.02], ["As", -2.87, 0.0, 0.03], ["As", -0.02, 0.0, 2.87], ["Al", 1.42, 1.42, -4.23], ["Al", 4.24, 1.42, -1.41], ["Al", -1.44, -1.44, -4.24], ["Al", -1.44, -4.25, -1.41], ["Al", 1.42, 4.26, -1.41], ["Al", 1.42, -4.25, 1.45]], "0": [["Al", -1.43, 1.41, -1.44], ["Al", 1.45, 1.41, 1.44], ["Al", -1.44, -1.49, 1.45], ["Al", 1.45, -1.48, -1.45], ["As", 0.01, 2.82, 0.0], ["As", -2.83, -0.03, 0.01], ["As", 0.0, -0.03, 2.84], ["As", 0.01, -0.03, -2.84], ["As", 2.84, -0.03, -0.01], ["As", 0.01, -2.88, 0.0], ["Al", -1.41, 4.23, 1.42], ["Al", 1.43, 4.22, -1.42], ["Al", -4.24, 1.39, 1.43], ["Al", -1.42, 1.39, 4.26], ["Al", 1.44, 1.39, -4.26], ["Al", 4.26, 1.39, -1.43]]}}}, "notes": {"on all the methods": ["Charges from +4 to −4 were calculated, in a supercell of 54 atoms whose images lie 12.0 Å apart. There, at one mean-value k-point, away from Γ, VASP relaxed 107 defect structures with PBEsol, and then, with r²SCAN, the best at each charge that the defect held. A relaxation stops, often at its first step in the second functional, once it is predicted to gain under 4 meV more in the first or 8 meV in the second (16 after its first step), and that gain is counted. One that runs out of steps may have up to 50 meV left. The size correction (after Kumagai and Oba) uses a static permittivity of 10.3. Of the structures in PBEsol, 48 began from random places, at charges of +2, +1, 0 and −1, and two of these came to no usable end. Where PBEsol left other forms near the best there, the lowest few were relaxed in r²SCAN too. Last, seven in PBEsol began from the best structure of a nearby charge. That stage, with its finds carried to nearby charges, lowered the first supercell's own state by 0.34 eV at +2.", "Only its likeliest places and some random ones were calculated, so a lower one may have been missed.", "A guest that takes a host atom's site, and leaves that atom between the others, can count as this defect too, but the search often misses such forms. The values aren't compared with those of the two as separate defects, which may cost less.", "Every value leaves out spin–orbit coupling, which in r²SCAN narrows the host's gap by 0.09 eV (5%).", "The host was relaxed with its symmetry kept. On a coarser k-mesh that both codes took, VASP's gap with the supercell's PAW files differs from our DFT code's in HSE06 by +0.011 eV (+0.5%), and in DD-RSH-CAM by +0.055 eV (+2.5%). The conduction-band bottom is set by our DFT code's gap, so depths below it from VASP's cells would change by as much against VASP's own.", "DD-RSH-CAM's share of exact exchange comes from the electronic permittivity in r²SCAN, and wasn't made self-consistent. Fitted to the screening in the random-phase approximation on r²SCAN's bands, its inverse range is 1.19 Å⁻¹.", "The search can still miss a lower structure. In 91 settled defects of a random sample, twelve further random starting structures at each charge that they held lowered the least energy at some Fermi level by over 0.1 eV in 11, in r²SCAN's first supercell. The median of those falls was 0.4 eV (17% of the gap), and the largest 1.9 eV. Counting unstable charges too, 27 of 424 states fell by over 0.1 eV. This record's values include no such further random structures.", "At a charge of +2, the stage with random starts replaced the search's earlier state, for a gain of under 0.5 eV. That earlier state didn't go on to any larger supercell or hybrid, where it could be the lower. ", "To scale any error here, 0.1 eV is 4.8% of this crystal's gap in HSE06. The tests and other runs of ours that the methods' notes cite mostly used earlier builds of the programs."], "on r²SCAN": ["Aligned by the mean electrostatic potential, HSE06's valence-band top lies 0.24 eV below r²SCAN's, and its conduction-band bottom 0.05 eV above r²SCAN's, whose gap is 1.81 eV with the supercell's settings. Unless it is said below, a deep level stays put while those edges move, so its depth changes by that edge's shift.", "With r²SCAN, VASP also relaxed the states that are stable or nearly so in a larger supercell, of 128 atoms whose images lie 16.1 Å apart, and corrected them likewise. That changed their energies by +0.01 eV at +2, −0.01 eV at +1 and +0.01 eV at 0. The results include those changes, while the structures and the relaxation that follows a capture are the first cell's. Any other charge takes the change of the nearest one that was repeated. Counting from the valence-band top, the first cell alone gave (+2/+1) at 0.39 eV; (+1/0) at 1.30 eV.", "No negative state was found to be stable in the gap (though the crossing (0/−1) lies only 0.36 eV inside the conduction band).", "At a charge of +2, with four unpaired electrons and 88% of the atoms' spin on one Fe, it has 4 As at 2.46 to 2.51 Å and 6 Al at 2.88 to 2.98 Å. At a charge of +1, with three unpaired electrons and 95% of the atoms' spin on one Fe, it has 4 Al at 2.53 to 2.62 Å and 6 As at 2.79 to 2.87 Å. At a charge of 0, with two unpaired electrons and 96% of the atoms' spin on one Fe, it has 4 Al at 2.47 to 2.53 Å and 6 As at 2.82 to 2.88 Å.", "At a charge of 0 the defect can capture a hole from the valence-band top, which frees 1.33 eV. The atoms then move, by 1.5 amu^½ Å in mass-weighted distance, and give 0.22 eV to phonons, so the emission peaks at 1.11 eV. Of that relaxation, 0.06 eV is the correction for the cell's size, mostly for the ions' polarisation beyond it. The motion and its forces are only those within the cell. By the forces that set off that motion, the phonons' mean energy is 39 meV, and so the Huang–Rhys factor is 5.6. That makes the band 0.22 eV wide at half its height in the cold, and 0.27 eV at 300 K. The two states' parabolas cross 1.4 eV up, which is the classical barrier to capture without light. Any error in HSE06's gap passes into these energies. Stiff modes rule the phonons' mean energy, so the Huang–Rhys factor is a lower bound. This isn't the light of a transition within Fe's own d or f shells, which wasn't calculated. In our tests of an earlier version of this method in GaN, emission peaks were 0.15 to 0.9 eV too low, or 4 to 26% of its gap.", "Where Fe has a partly filled d or f shell, its levels are less sure, since r²SCAN misplaces such a shell.", "With the Fermi level at the valence-band top, the formation energy is 10.55 eV at a charge of −3 and 14.11 eV at −4. By these runs those charges are never stable, and in a larger cell the defect may not keep them.", "No formation energy is given at a charge of +4, where the spin that lay lowest in PBEsol had some of its charge in a band, so that the one that was kept may be an excited state.", "The chemical potentials rest on energies at 0 K in r²SCAN, by our DFT code, of the elements, the host and any competing phases, each relaxed within its symmetry and searched for lower magnetic states in small cells. Those phases were picked from lists of known and predicted crystals by earlier calculations and learned potentials' estimates, so one may have been missed. Unmeasured cells that seem to be only the host with a little of the guest weren't counted.", "Only the nearest neighbours are listed, so longer bonds may be left out."], "on HSE06": ["Our DFT code then relaxed the perfect cell and ten of the defect's structures in HSE06, on the same lattice. The perfect cell's atoms hardly moved. The valence-band top is the perfect cell's highest level, moved by HSE06's step from its k-point to the true top, and the gap of 2.1 eV is HSE06's by our DFT code.", "At each structure's end our DFT code searched for a lower electronic state, with the net spin free. The atoms were held in that search, so it can miss a state that is lower only once they have moved. At a charge of +4 it found a state 2.55 eV lower, with a net moment of 4.0 μB, which isn't counted, since a carrier is in a band or a wide orbital there, which gains too much by exchange with itself in so small a cell. At a charge of −4 it found a state 0.25 eV lower, with a net moment of 0.0 μB, which isn't counted, since a carrier is in a band or a wide orbital there, which gains too much by exchange with itself in so small a cell.", "With r²SCAN, VASP also relaxed the states that are stable or nearly so in a larger supercell, of 128 atoms whose images lie 16.1 Å apart, and corrected them likewise. That changed their energies by +0.01 eV at +2, −0.01 eV at +1 and +0.01 eV at 0. HSE06 wasn't run in that cell, and its energies at those charges are given the same changes. Any other charge takes the change of the nearest one that was repeated.", "As the Fermi level rises through the gap, the defect's charge goes from +2 to +1, then 0. (+2/+1) lies 0.37 eV above the valence-band top and 1.72 eV below the conduction-band bottom. (+1/0) lies 1.76 eV above the valence-band top and 0.33 eV below the conduction-band bottom. No negative state was found to be stable in the gap (though the crossing (0/−1) lies only 0.42 eV inside the conduction band).", "Counting from the valence-band top, the study from r²SCAN's energies, in the same gap, has (+2/+1) at 0.37 eV; (+1/0) at 1.33 eV.", "At a charge of +2, with four unpaired electrons and 83% of the atoms' spin on one Fe, it has 4 As at 2.48 to 2.54 Å and 6 Al at 2.89 to 2.98 Å. At a charge of +1, with three unpaired electrons and 93% of the atoms' spin on one Fe, it has 4 Al at 2.55 to 2.63 Å and 6 As at 2.78 to 2.86 Å. At a charge of 0, with two unpaired electrons and 92% of the atoms' spin on one Fe, it has 4 Al at 2.47 to 2.53 Å and 6 As at 2.81 to 2.87 Å.", "The defect's own relaxation in HSE06 gained 0.05 eV at +4, 0.01 eV at +2, 0.01 eV at +1, 0.00 eV at 0, 0.00 eV at −1, 0.01 eV at −2, 0.01 eV at −3 and 0.01 eV at −4.", "At a charge of +2 the defect can capture an electron from the conduction-band bottom, which frees 1.72 eV. The atoms then rearrange, by 17.8 amu^½ Å in mass-weighted distance, and give 0.31 eV to phonons, so the emission peaks at 1.42 eV. Of that relaxation, 0.03 eV is the correction for the cell's size, mostly for the ions' polarisation beyond it. The motion and its forces are only those within the cell. An atom moves by 1.5 Å or more, even to the nearest copy of the final structure. Any error in HSE06's gap passes into these energies. One pair of parabolas doesn't describe so long a move, so the phonons' energy, the Huang–Rhys factor and the barrier can't be trusted. This isn't the light of a transition within Fe's own d or f shells, which wasn't calculated. This hybrid's light, as it's calculated here, wasn't checked against measurement.", "Where Fe has a partly filled d or f shell, its levels are less sure, since its starting structures and spins come from semilocal functionals, and a hybrid too can misplace such a shell.", "Only the nearest neighbours are listed, so longer bonds may be left out."], "on DD-RSH-CAM": ["Our DFT code then relaxed the perfect cell and eleven of the defect's structures in DD-RSH-CAM, on the same lattice. The perfect cell's atoms hardly moved. The valence-band top is the perfect cell's highest level, moved by DD-RSH-CAM's step from its k-point to the true top, and the gap of 2.2 eV is DD-RSH-CAM's by our DFT code. DD-RSH-CAM's share of exact exchange falls from 100% at short range to 12% at long range, which is the inverse of the crystal's electronic permittivity, and is half way between at 0.4 Å.", "At each structure's end our DFT code searched for a lower electronic state, with the net spin free. The atoms were held in that search, so it can miss a state that is lower only once they have moved. At a charge of 0 the state that counts is that search's, with four unpaired electrons, and lies 0.09 eV below the state with two unpaired electrons from which the search began, which is part of its gain on relaxing.", "At a charge of 0 the defect was also relaxed from the structure and spin that it has in HSE06, which gave no clearly lower state that it holds tightly.", "With r²SCAN, VASP also relaxed the states that are stable or nearly so in a larger supercell, of 128 atoms whose images lie 16.1 Å apart, and corrected them likewise. That changed their energies by +0.01 eV at +2, −0.01 eV at +1 and +0.01 eV at 0. DD-RSH-CAM wasn't run in that cell, and its energies at those charges are given the same changes. Any other charge takes the change of the nearest one that was repeated.", "Its levels in DD-RSH-CAM aren't settled, since at a charge of 0 a carrier has a wide orbital, which in so small a cell gains up to 0.2 eV too much by exchange with itself.", "Counting from the valence-band top, the study from r²SCAN's energies, in HSE06's gap of 2.1 eV, has (+2/+1) at 0.37 eV; (+1/0) at 1.33 eV. That puts (+2/+1) 1.72 eV and (+1/0) 0.76 eV below HSE06's conduction-band bottom.", "These further numbers aren't settled. By DD-RSH-CAM's own states, at +4, +2, +1, 0, −1, −2, −3 and −4, (+2/+1) lies 1.10 eV above the valence-band top, and (+1/0) lies 0.06 eV below the conduction-band bottom. The energy of so spread an electron depends on the cell. At its one k-point, the perfect crystal's lowest empty level lies 0.56 eV above the conduction-band bottom, and the electron gains up to 0.21 eV by exchange with itself."]}, "run_times": ["HSE06 single point, with a search for lower states, in our DFT code, 2 runs (54 to 55 atoms): 189 to 1,783 s each on 8 vCPUs (AMD EPYC).", "HSE06 relaxation, with a search for lower states, in our DFT code, 12 runs (54 to 55 atoms): 86 to 2,344 s each on 8 vCPUs (AMD EPYC, Intel Xeon).", "HSE06 band edges of the host in our DFT code (2 atoms): 9 s on 16 vCPUs (Intel Xeon).", "DD-RSH-CAM single point, with a search for lower states, in our DFT code (54 atoms): 197 s on 8 vCPUs (AMD EPYC).", "DD-RSH-CAM relaxation, with a search for lower states, in our DFT code, 12 runs (54 to 55 atoms): 96 to 19,381 s each on 8 vCPUs (AMD EPYC, Intel Xeon).", "DD-RSH-CAM band edges of the host in our DFT code (2 atoms): 14 s on 16 vCPUs (Intel Xeon).", "HSE06 single point of a reference in our DFT code (1 atoms): 43 s on 8 vCPUs (AMD EPYC).", "r²SCAN single point, with a search for lower states, in our DFT code, 4 runs (54 to 55 atoms): 43 to 188 s each on 8 vCPUs (AMD EPYC, Intel Xeon).", "r²SCAN single point of a reference in our DFT code (1 atoms): 4 s on 8 vCPUs (AMD EPYC)."]}